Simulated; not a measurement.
{"formula": "BaCaAmSbO6", "space_group": "C2/c", "property": "Mössbauer parameters", "of": {"nucleus": "121Sb"}, "method": {"name": "r²SCAN", "program": "dft", "known_error": "In our tests its isomer shifts missed 16 measured ones by 0.5 mm/s on average, and its quadrupole couplings missed 83 measured ones of various elements, three of them Sb's, by 10% in the median."}, "notes": ["The parameters are for atoms at rest. Velocities are for the γ ray of 37.13 keV. The coupling is eQVzz, for the ground level's tabulated quadrupole moment Q of −543 mb (Stone, IAEA, INDC(NDS)-0833, 2021).", "The hyperfine field rests on the calculated magnetic order, leaves out its orbital and dipolar parts, and isn't given as a value. At Sb in Pd₂MnSb it was 15% too large (Phys. Rev. C 13, OSTI 7362589).", "The isomer shift is against InSb, from the density at the nucleus by a straight line that is fitted to the measured shifts of 16 sites. In our tests that line put InSb itself at +0.47 mm/s, and not at zero. How well it ranks similar crystals hasn't been tested.", "Spin–orbit coupling is left out, which can move the gradients at and beside Am and Sb. In our tests it moved some heavy elements' by next to nothing, and Bi's in Bi₂Se₃ by over half.", "The gradients are those of the magnetic state, whose order, uneven filling of the orbitals or slight distortion can give a site a gradient or an asymmetry that the structure's symmetry forbids.", "A range runs over a site's atoms, which the magnetic state makes differ.", "The remaining notes are on the crystal's structure and ground state.", "Nearly all the compounds of Am from which the hull is built are copies of like elements' compounds, so a missing competing phase is likelier than usual.", "A partly filled 5f shell has several states in r²SCAN, and a calculation can end in one that is up to 0.1 eV per atom above the lowest, with another gap and another ranking of the magnetic orders. In our tests against measurement, r²SCAN bound trivalent americium too weakly, by about 0.8 eV for each Am atom, and tetravalent by 0.4. So it can make americium divalent where it really isn't.", "The ground state's moments on americium are the spins alone, without the orbital moments that spin–orbit coupling brings. In trivalent americium, the usual kind, the orbital moment cancels the spin, so americium may really have no moment.", "r²SCAN puts the filled 5f levels of americium too high and the empty ones too low, so the real gap may be much wider than r²SCAN's, as it was by 1.5 to 2 eV in our tests of three dioxides.", "With spin–orbit coupling a gap in r²SCAN is usually too narrow, so it needn't be nearer the real one than the gap without.", "r²SCAN can choose the wrong magnetic order, or give one to a crystal that really has none."], "values": {"sites": {"Sb": {"isomer_shift_mm_per_s": 7.78, "quadrupole_coupling_mm_per_s": 1.06, "Vzz_1e21_V_per_m2": -2.41, "asymmetry": {"from": 0.29, "to": 0.35}, "Vzz_axis": "at 19° to its shortest bond (to O)", "contact_hyperfine_field_T": null}}}, "structure": {"cell": {"a": 8.426, "b": 8.295, "c": 8.484, "beta": 90.2}, "sites": [["Ba", "4e", 0, 0.0154, 0.25], ["Ca", "4e", 0, 0.5161, 0.25], ["Am", "4c", 0.25, 0.25, 0], ["Sb", "4d", 0.25, 0.25, 0.5], ["O", "8f", 0.0231, 0.3027, 0.4425], ["O", "8f", 0.1941, 0.2747, 0.7295], ["O", "8f", 0.2018, 0.0165, 0.5051]], "relaxed_in": "r²SCAN", "starting_structure": "a guess, made by putting other elements into another crystal's structure, with its cell estimated from like compounds, by learned potentials and a fit to DFT's volumes"}, "ground_state": {"method": "r²SCAN", "program": "dft", "energy_above_hull_meV_per_atom": 68, "magnetic_order": "ferromagnetic"}, "notes_on_the_results": {"notes": ["At Sb the calculation gives a contact hyperfine field of +32.0 T, counted as positive along the crystal's net spin moment.", "By Löwdin's projections, Sb's valence shell holds 0.98 s and 1.79 p electrons, of which the p orbital along the axis of Vzz holds 0.60 electrons, and the two across it 0.60 each on average. These counts move charge from anions to cations, so they compare only between sites with like neighbours, and to about 0.03 electron. In our tests an imbalance of under 0.2 electron followed the gradient poorly. In a few test crystals an s electron was worth about −19 mm/s of shift, and a p electron +1.", "The remaining notes are on the crystal's structure and ground state.", "The crystal's relaxation began in space group P-1 with 20 atoms in the primitive cell, and ended within 0.03 Å of the higher symmetry of space group C2/c."]}, "run_times": {"this_property": ["r²SCAN single point with electric field gradients (20 atoms, 192 k-points, spin-polarised): 3.3 min on 16 vCPUs (Intel Xeon).", "r²SCAN single point (20 atoms, 192 k-points, spin-polarised): 3.6 min on 16 vCPUs (Intel Xeon).", "Together these used 1.8 vCPU-hours."]}}